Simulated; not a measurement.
{"formula": "Ti2AlSi2", "space_group": "P4/mbm", "property": "Bader charges", "method": {"name": "r²SCAN, with Bader's analysis of the density", "program": "our DFT code", "known_error": "In our tests on over 100 crystals, our DFT code's and VASP's mean charges of an element differed by 0.01 e in the median, and by about 0.3 e at most, in perchlorates, where our DFT code's match a calculation with all the electrons."}, "notes": ["A Bader charge is not an oxidation state: in a salt it's usually smaller, and in an alloy it also counts how the atoms share the space.", "Our own script averages the atoms' charges, and gives any maximum of the density on a bond between two like atoms of a non-metal or metalloid to those atoms.", "Electrons between the atoms, as in an electride, count as an atom's unless the density has a maximum there."], "caution": "The crystal's structure or ground state is in some doubt; see the notes after the results.", "structure": {"cell": {"a": 6.475, "c": 3.538}, "sites": [["Ti", "4g", 0.1687, 0.6687, 0], ["Al", "2b", 0, 0, 0.5], ["Si", "4h", 0.371, 0.871, 0.5]], "relaxed_in": "r²SCAN", "starting_structure": "a calculated one from the Alexandria database"}, "values": {"mean_charges_e": {"Ti": 1.23, "Al": 1.43, "Si": -1.94}, "mean_basin_volumes_Å3": {"Ti": 10.6, "Al": 9.6, "Si": 21.7}}, "ground_state": {"method": "r²SCAN", "program": "our DFT code", "energy_above_hull_meV_per_atom": 71, "magnetic_order": "ferromagnetic"}, "notes_on_the_results": {"notes": ["The remaining notes are on the crystal's structure and ground state.", "DFT often gives a metal weak moments that the real one lacks, so this one's may not be real."]}, "run_times": {"this_property": ["Our DFT code, r²SCAN single point with Bader charges (10 atoms, 576 k-points, spin-polarised): 2.5 min on 4 vCPUs (Intel Xeon)."]}}